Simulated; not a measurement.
{"formula": "Hf3ZrC4", "space_group": "Pm-3m", "property": "orbital make-up of the electronic states", "method": {"name": "r²SCAN, with Löwdin's projections of the states", "program": "our DFT code", "known_error": "In our tests on 61 crystals, our DFT code and VASP agreed within 0.05 eV on a centre and 1 point on a share nine times in ten, but another choice of orbitals often changes a share by 10 to 60% of itself, and typically moves a centre by 0.1 eV, or by 0.3 for an early metal's d and 0.7 for a metal's p."}, "notes": ["Our DFT code projects the states on free atoms' orbitals, made orthogonal by Löwdin's method, and our own script averages over energy, so counts and shares are approximate.", "A shell's centre is the mean energy of the middle 80% of its filled states, over all its element's atoms, and its marks are the means around their 10% and 90% points. Its count includes its share of the bonds, so a formally empty shell has one too.", "Energies are from the Fermi level, and states are counted down to −17 eV. A shell may have gaps between its marks, so its centre is a mean and needn't be a level. Weight in a distant band can pull a mark far out, and the centre too.", "Densities of states are of both spins, and are converged to about 5%, except beside narrow peaks and in dips. Those at the Fermi level are averaged over about 0.1 eV, so beside a steep edge they take in its tail.", "The rest of the states lies in shells that aren't named, such as most elements' outer s, or in no orbital, as between the atoms. Most metals' empty p shells aren't projected on, so their neighbours' counts and shares take in part of that weight.", "These states are calculated without spin–orbit coupling, which would split Hf 5d."], "values": {"filled_shells": {"Hf 5d": {"electrons_per_atom": 2.7, "centre_eV": null, "lower_mark_eV": null, "upper_mark_eV": -1.5}, "Zr 4d": {"electrons_per_atom": 2.8, "centre_eV": null, "lower_mark_eV": null, "upper_mark_eV": -1.5}, "C 2p": {"electrons_per_atom": 3.3, "centre_eV": -2.76, "lower_mark_eV": -4.6, "upper_mark_eV": -1.2}}, "states_at_the_fermi_level_per_eV_per_atom": 0.12, "mean_states_per_eV_per_atom_in_ranges_from_the_fermi_level": {"−1.5 to 0 eV": 0.24, "−0.3 to 0 eV": 0.1, "0 to 0.3 eV": 0.11, "0 to 1.5 eV": 0.16}, "shares_at_the_fermi_level_percent": {"C 2p": 65, "Hf 5d": 23, "Zr 4d": 9, "the rest": 4}, "states_at_the_fermi_level_per_eV_per_atom_of_its_element": {"Hf 5d": 0.072, "Zr 4d": 0.08, "C 2p": 0.15}}, "structure": {"cell": {"a": 4.658}, "sites": [["Hf", "3c", 0, 0.5, 0.5], ["Zr", "1a", 0, 0, 0], ["C", "1b", 0.5, 0.5, 0.5], ["C", "3d", 0.5, 0, 0]], "relaxed_in": "r²SCAN", "starting_structure": "a calculated one from the Alexandria database"}, "ground_state": {"method": "r²SCAN", "program": "our DFT code", "energy_above_hull_meV_per_atom": 4, "magnetic_order": "none"}, "notes_on_the_results": {"notes": ["Part of Hf 5d lies far down, among the s bands, which pull its lower mark down to −10.2 eV, and can pull its centre too, which comes out at −3.66 eV, so neither is given as a value.", "Part of Zr 4d lies far down, among the s bands, which pull its lower mark down to −9.7 eV, and can pull its centre too, which comes out at −3.48 eV, so neither is given as a value.", "Within 1.5 eV of the Fermi level the density of states, per eV and atom and averaged over about 0.1 eV, is highest (0.45) at the lower end of that range. Within 1.5 eV of the Fermi level it is lowest (0.097) at −0.20 eV."]}, "run_times": {"this_property": ["Our DFT code, r²SCAN single point with density of states (8 atoms, 8×8×8 k-mesh, 14×14×14 k-mesh for the density of states): 22 s on 4 vCPUs (AMD EPYC)."]}}